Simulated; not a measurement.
{"formula": "CdSnSbAs", "space_group": "Cc", "property": "phonon spectrum", "method": {"name": "harmonic phonons by finite displacements in r²SCAN+rVV10", "program": "The DFT code for the forces and phonopy 4.13 for the dynamical matrices, with our own scripts for the force constants, their interpolation and the sums", "known_error": "In our tests on crystals that r²SCAN makes metals without moments, the entropy at 298 K was typically 2% from the measured one and at worst 13% too low (13 crystals), the highest optical frequency at Γ, without any longitudinal shift, typically 4% and at worst 14% (14), and the zone's boundary wasn't tested. Those tests had phonopy's usual interpolation, and not this one, which hasn't been tested against measurement. It's least sure for the softest sound waves, which it can make too stiff or too soft, and so for the displacements, above all in layers, chains or molecules."}, "notes": ["The force constants are from frozen waves at 6 distinct wavevectors, on a superlattice that is at least 12 Å across.", "The electrons are smeared by 0.15 eV, which weakens any anomaly that comes from the Fermi surface.", "The sums over the modes are given whether or not the crystal survives to each temperature, and leave out anharmonicity, thermal expansion and the electrons' part.", "The k-points can move a metal's low modes far: in our tests a denser mesh raised one by half in one metal, and made a large imaginary one real in another.", "An instability that the Fermi surface causes between the calculated wavevectors could be missed, as could a weak one to a uniform strain.", "The Debye temperature is that of a Debye spectrum with the same mean frequency, and can lie far from the usual one, which rests on the sound waves.", "Wavevectors q are in the reciprocal axes of the conventional cell. After ≡ comes the shortest equivalent one.", "The values leave out spin–orbit coupling."], "caution": "Some of these results are doubtful; see the notes after them.", "values": {"has_imaginary_modes": false, "highest_frequency_cm-1": 222, "optical_frequencies_at_gamma_cm-1": [36, 36, 55, 59, 65, 66, 128, 128, 147, 151, 152, 158, 158, 180, 185, 187, 198, 202, 209, 215, 221], "frequencies_at_zone_boundary_cm-1": {"q = (1, 0, 0) ≡ (0, 1, 0)": [31, 34, 34, 36, 42, 42, 60, 62, 108, 109, 128, 132, 152, 156, 162, 171, 176, 186, 190, 198, 207, 209, 215, 222], "q = (1, 0, 1/2)": [32, 32, 35, 35, 42, 42, 61, 61, 109, 109, 130, 130, 154, 154, 165, 165, 181, 181, 194, 194, 208, 208, 219, 219], "q = (0, 0, 1/2)": [33, 33, 40, 40, 44, 44, 46, 46, 91, 91, 139, 139, 156, 156, 166, 166, 183, 183, 195, 195, 209, 209, 220, 220], "q = (1/2, 1/2, 1/2)": [36, 39, 44, 50, 51, 56, 62, 66, 91, 98, 119, 127, 148, 150, 163, 166, 181, 184, 188, 197, 209, 214, 218, 220], "q = (1/2, 1/2, 0)": [38, 39, 44, 47, 52, 55, 65, 67, 92, 94, 120, 124, 150, 155, 158, 169, 179, 182, 193, 196, 208, 212, 217, 222]}, "dispersion_cm-1": {"(ζ, 0, 0)": {"ζ = 0": [0, 0, 0, 36, 36, 55, 59, 65, 66, 128, 128, 147, 151, 152, 158, 158, 180, 185, 187, 198, 202, 209, 215, 221], "ζ = 1/4*": [19, 20, 36, 41, 42, 51, 56, 64, 66, 125, 127, 138, 152, 154, 160, 161, 180, 184, 190, 196, 204, 210, 215, 222], "ζ = 1/2*": [31, 31, 37, 40, 45, 57, 62, 64, 82, 119, 122, 127, 152, 155, 162, 167, 181, 182, 193, 195, 207, 211, 215, 222], "ζ = 3/4*": [33, 34, 37, 42, 44, 48, 57, 59, 110, 113, 117, 128, 151, 156, 162, 171, 178, 185, 190, 197, 207, 210, 215, 222], "ζ = 1": [31, 34, 34, 36, 42, 42, 60, 62, 108, 109, 128, 132, 152, 156, 162, 171, 176, 186, 190, 198, 207, 209, 215, 222]}, "(0, ζ, 0)": {"ζ = 0": [0, 0, 0, 36, 36, 55, 59, 65, 66, 128, 128, 147, 151, 152, 158, 158, 180, 185, 187, 198, 202, 209, 215, 221], "ζ = 1/4*": [15, 18, 34, 36, 41, 52, 59, 65, 67, 124, 126, 147, 148, 154, 157, 158, 181, 185, 187, 198, 203, 209, 216, 222], "ζ = 1/2*": [28, 35, 36, 40, 47, 60, 61, 66, 66, 121, 123, 139, 148, 156, 157, 163, 180, 185, 187, 198, 206, 210, 216, 222], "ζ = 3/4*": [34, 35, 36, 41, 45, 47, 54, 66, 89, 121, 126, 131, 149, 156, 160, 169, 178, 186, 188, 198, 206, 209, 216, 222], "ζ = 1": [31, 34, 34, 36, 42, 42, 60, 62, 108, 109, 128, 132, 152, 156, 162, 171, 176, 186, 190, 198, 207, 209, 215, 222]}, "(0, 0, ζ)": {"ζ = 0": [0, 0, 0, 36, 36, 55, 59, 65, 66, 128, 128, 147, 151, 152, 158, 158, 180, 185, 187, 198, 202, 209, 215, 221], "ζ = 1/8*": [13, 13, 24, 36, 37, 53, 57, 62, 63, 129, 130, 142, 149, 153, 158, 163, 180, 185, 188, 198, 203, 209, 216, 221], "ζ = 1/4*": [25, 25, 36, 36, 46, 50, 51, 56, 57, 126, 135, 135, 151, 157, 158, 167, 181, 185, 190, 198, 204, 210, 216, 221], "ζ = 3/8*": [32, 33, 36, 37, 44, 46, 49, 50, 71, 110, 138, 138, 154, 157, 162, 168, 182, 184, 193, 197, 207, 210, 218, 221], "ζ = 1/2": [33, 33, 40, 40, 44, 44, 46, 46, 91, 91, 139, 139, 156, 156, 166, 166, 183, 183, 195, 195, 209, 209, 220, 220]}}, "density_of_states": {"bin_width_cm-1": 20, "percent_of_modes": [0, 12, 17, 6, 2, 5, 8, 10, 10, 14, 13, 4]}, "mean_frequency_cm-1": 127, "mean_frequency_by_element_cm-1": {"Cd": 97, "Sn": 128, "Sb": 120, "As": 165}, "debye_temperature_of_the_mean_frequency_K": 245, "widest_gap_cm-1": 0, "zero_point_energy_meV_per_atom": 23.7, "vibrational_free_energy_meV_per_atom": {"50 K": 22, "100 K": 15, "200 K": -12, "298 K": -50, "600 K": -212, "1000 K": -486}, "vibrational_entropy_J_per_K_mol_atoms": {"50 K": 8.1, "100 K": 18.3, "200 K": 32.8, "298 K": 42.2, "600 K": 59.3, "1000 K": 72.0}, "isochoric_heat_capacity_J_per_K_mol_atoms": {"50 K": 10.9, "100 K": 18.4, "200 K": 22.9, "298 K": 24.0, "600 K": 24.7, "1000 K": 24.9}, "isochoric_specific_heat_at_298_K_J_per_g_K": 0.224, "mean_on_site_force_constant_N_per_m": {"Cd": 83, "Sn": 147, "Sb": 127, "As": 138}, "rms_displacement_along_one_axis_at_298_K_Å": {"Cd": 0.143, "Sn": 0.114, "Sb": 0.119, "As": 0.116}, "rms_displacement_along_one_axis_at_0_K_Å": {"Cd": 0.048, "Sn": 0.041, "Sb": 0.041, "As": 0.045}, "rms_displacement_by_axis_at_298_K_Å": {"Cd": {"a": 0.143, "b": 0.143, "c": 0.145}, "Sn": {"a": 0.116, "b": 0.116, "c": 0.111}, "Sb": {"a": 0.116, "b": 0.116, "c": 0.126}, "As": {"a": 0.116, "b": 0.116, "c": 0.111}}}, "structure": {"cell": {"a": 8.949, "b": 8.951, "c": 7.598, "beta": 125.32}, "sites": [["Cd", "4a", 0, 0.1382, 0], ["Sn", "4a", 0.0237, 0.3849, 0.5001], ["Sb", "4a", 0.1389, 0.1237, 0.7504], ["As", "4a", 0.1379, 0.3771, 0.2497]], "relaxed_in": "r²SCAN+rVV10", "starting_structure": "a calculated one from the Open Quantum Materials Database"}, "ground_state": {"method": "r²SCAN+rVV10", "program": "dft", "energy_above_hull_meV_per_atom": 9, "magnetic_order": "none"}, "notes_on_the_results": {"notes": ["For the interpolation, each force constant is shared among its pair's periodic images, with weights that fall as the seventh power of their distance, and the shares are then adjusted to meet Born and Huang's conditions of rotational invariance and zero stress. That leaves the modes at the superlattice's own wavevectors as they were calculated.", "The zone's boundary is listed only where a wave doubles the cell. The softest mode there has 47% of its kinetic energy on Cd, 35% on Sb and 11% on Sn. Cd moves furthest.", "The spectrum has no gap wider than 6 cm⁻¹.", "It's calculated as a metal, without LO–TO splitting, so if the real crystal has a gap, the top of each band of modes may be too low.", "The dispersion's lines are in the reciprocal axes of the conventional cell, and run from Γ up to the wave that doubles the primitive cell. A point with * is interpolated, which is least sure for the lowest branches, and can make a real mode imaginary, or an imaginary one real.", "The remaining notes are on the crystal's structure and ground state.", "The ground state's bands, in r²SCAN+rVV10, touch or overlap only slightly, and that functional can close a real gap."]}, "run_times": {"this_property": ["r²SCAN+rVV10 single point, 111 runs: from 26 s (8 atoms, 480 k-points) to 3.8 min (16 atoms, 240 k-points) on 16 vCPUs, summing to 2.2 h.", "phonopy, phonon spectrum and thermal properties from given force constants (8 atoms): 2 s on 4 vCPUs (AMD EPYC).", "phonopy, phonon spectrum and thermal properties from given force constants (8 atoms): 1 s on 1 vCPU (Intel Xeon).", "phonopy, phonon density of states from given force constants (8 atoms): 1 s on 1 vCPU (Intel Xeon).", "phonopy, phonon dispersion from given force constants (8 atoms): 1 s on 1 vCPU (Intel Xeon).", "Together these used 35 vCPU-hours."]}}